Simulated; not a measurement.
{"formula": "TaSe2", "space_group": "P6_3mc", "property": "vacancy", "of": {"defect": "Ta vacancy", "charge": 0}, "method": {"name": "r²SCAN+rVV10 supercell, relaxed in a fixed cell", "program": "dft", "known_error": "In 25 pure metals the vacancy's energy was 0.3 eV from the measured one on average and up to 1.1 eV off; no alloy or metallic compound was checked, and of magnetic compounds only two oxides, whose O vacancies were 0.3 and 0.9 eV too high."}, "notes": ["An element's sites are numbered in the order in which the structure lists them.", "The values leave out spin–orbit coupling.", "The remaining notes are on the crystal's structure and ground state.", "The magnetic orders were compared without spin–orbit coupling, which is strong on Ta, and can change which is lowest."], "caution": "The crystal's structure or ground state is in some doubt; see the notes after the results.", "values": {"formation_energy_with_its_atom_put_in_its_element_eV": null, "element_as": null, "change_of_net_moment_muB": null}, "structure": {"cell": {"a": 3.455, "c": 25.884}, "sites": [["Ta", "2b", "1/3", "2/3", 0], ["Ta", "2b", "1/3", "2/3", 0.2492], ["Se", "2a", 0, 0, 0.0642], ["Se", "2a", 0, 0, 0.4356], ["Se", "2b", "1/3", "2/3", 0.685], ["Se", "2b", "1/3", "2/3", 0.8136]], "relaxed_in": "r²SCAN+rVV10", "starting_structure": "a calculated one from the Materials Project"}, "ground_state": {"method": "r²SCAN+rVV10", "program": "dft", "energy_above_hull_meV_per_atom": 0, "magnetic_order": "ferromagnetic", "kind_of_order_is_decided_in_this_method": false}, "notes_on_the_results": {"notes": ["Its energy isn't settled. The relaxation of its likeliest form didn't finish, and that may lie lower than the rest. In a supercell of 108 atoms that repeats every 10.4 Å, the calculation gave 4.84 eV for the vacancy on Ta1, against bcc Ta (space group Im-3m). The cell's net moment changed by −2.84 μB. A lone vacancy's energy in this crystal may be very different, so nothing here counts as a value. A learned potential (PET-OMat) gave DFT its first guess.", "The remaining notes are on the crystal's structure and ground state.", "The magnetic order is undecided, since the lowest states are too close to rank with confidence. DFT often gives a metal weak moments that the real one lacks, so this one's may not be real.", "Spin–orbit coupling takes the ground state's density of states at the Fermi level from 0.45 to 0.61 per eV per atom. So large a change may come from a sharp peak, and is then unreliable.", "Spin–orbit coupling takes the ground state's largest spin moment from 0.41 to 0.27 μB."]}, "run_times": {"this_property": ["The learned potential PET-OMat, relaxations of a supercell with a vacancy (107 atoms, 2 defect positions): 31 s on 16 vCPUs (Intel Xeon).", "r²SCAN+rVV10 relaxation in a fixed cell, unfinished (107 atoms, 18 k-points, spin-polarised): 5.0 h on 16 vCPUs (AMD EPYC).", "r²SCAN+rVV10 relaxation in a fixed cell (107 atoms, 18 k-points, spin-polarised, 6 steps): 14 min on 16 vCPUs (AMD EPYC).", "r²SCAN+rVV10 relaxation in a fixed cell, 2 runs (107 atoms, 18 k-points, spin-polarised, 8 steps): 12 min each on 32 vCPUs (AMD EPYC).", "r²SCAN+rVV10 single point (12 atoms, 972 k-points, spin-polarised): 41 s on 16 vCPUs (AMD EPYC).", "r²SCAN+rVV10 single point (12 atoms, 162 k-points, spin-polarised): 53 s on 4 vCPUs (AMD EPYC).", "r²SCAN+rVV10 single point, 3 runs (107 atoms, spin-polarised): from 4.8 min (18 k-points) to 14 min (108 k-points) on 16 vCPUs (AMD EPYC), summing to 25 min.", "r²SCAN+rVV10 single point, 2 runs (107 atoms, 108 k-points, spin-polarised): 15 to 24 min each on 32 vCPUs (Intel Xeon).", "r²SCAN+rVV10 relaxation in a fixed cell, 2 runs (18 k-points, spin-polarised): 6.3 min (108 atoms, 4 steps) and 9.7 min (107 atoms, 5 steps) on 16 vCPUs (AMD EPYC).", "Together these used 129 vCPU-hours.", "Its runs, timed or not, include those on the perfect crystal, but not any shared ones behind its element's energy."]}}